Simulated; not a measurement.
{"formula": "Cr2Pd4Pt3", "space_group": "C2/m", "property": "plasma frequency and Fermi velocity", "method": {"name": "r²SCAN", "program": "The DFT code and BoltzTraP2 26.3.1", "known_error": "In our tests on 28 metals, its plasma frequencies missed the measured ones by 13% in the median and were mostly too high, most of all in the magnets Fe and FeSn, at 1.7 and 2.6 times the measured."}, "notes": ["BoltzTraP2 interpolated the bands from 12402 irreducible k-points. The sums over the Fermi surface are at 300 K, without spin–orbit coupling. The plasma frequency is Drude's, unscreened. All electrons are taken to have one mean free path λ, which isn't calculated. Correlations that make electrons heavier are left out.", "These are the figures of the magnetic order that is given, and can change much with that order.", "The remaining notes are on the crystal's structure and ground state.", "r²SCAN puts the magnetic metals Cr, Fe and Co too low in energy beside many of their compounds, so one that has been made can seem unstable, most of all where that element is among its competing phases.", "r²SCAN can give a metal moments that are too large, or that the real one lacks, and can choose the wrong order."], "values": {"plasma_frequency_eV": 3.15, "rms_fermi_velocity_1e5_m_per_s": 2.21, "resistivity_times_mean_free_path_1e-16_ohm_m2": 12.8, "lowest_plasma_frequency_eV": 2.94, "highest_plasma_frequency_eV": 3.51, "resistivity_times_mean_free_path_along_best_axis_1e-16_ohm_m2": 10.8, "resistivity_times_mean_free_path_along_worst_axis_1e-16_ohm_m2": 14.6}, "structure": {"cell": {"a": 8.753, "b": 3.903, "c": 8.236, "beta": 108.85}, "sites": [["Cr", "4i", 0.3339, 0, 0.7763], ["Pd", "4i", 0.0036, 0, 0.669], ["Pd", "4i", 0.3329, 0, 0.1082], ["Pt", "2a", 0, 0, 0], ["Pt", "4i", 0.3308, 0, 0.4445]], "relaxed_in": "r²SCAN", "starting_structure": "a calculated one from the Alexandria database"}, "ground_state": {"method": "r²SCAN", "program": "dft", "energy_above_hull_meV_per_atom": 49, "magnetic_order": "antiferromagnetic"}, "notes_on_the_results": {"notes": ["The plasma frequency is 3.51 eV at 6° from the normal to the ab plane, 2.97 along b and 2.94 at 6° from a, with a root mean square of 3.15. On their own k-mesh, these sums have 1.15 states per eV and atom at the Fermi level.", "The resistivity times λ is 10.8 × 10⁻¹⁶ Ω m² at 8° from the normal to the ab plane, 13.7 along b and 14.6 at 8° from a, with a harmonic mean of 12.8."]}, "run_times": {"this_property": ["r²SCAN single point with band energies, 78 runs (18 atoms, 336 k-points, spin-polarised): from 52 s (bands at 88 k-points) to 2.2 min (bands at 286 k-points) on 16 vCPUs (AMD EPYC), summing to 2.1 h.", "BoltzTraP2, band interpolation and Boltzmann transport, 4 runs (18 atoms, 30 bands): from 5 s (88 irreducible k-points) to 20 s (1,570 irreducible k-points) on 4 vCPUs (AMD EPYC), summing to 40 s.", "BoltzTraP2, band interpolation and Boltzmann transport, 2 runs (18 atoms, 30 bands): 96 s (4,288 irreducible k-points) and 8.0 min (12,402 irreducible k-points) on 32 vCPUs (AMD EPYC).", "Together these used 39 vCPU-hours."]}}